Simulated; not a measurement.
{"formula": "RhZn5", "space_group": "Immm", "property": "orbital make-up of the electronic states", "method": {"name": "r²SCAN, with Löwdin's projections of the states", "program": "our DFT code", "known_error": "In our tests on 61 crystals, our DFT code and VASP agreed within 0.05 eV on a centre and 1 point on a share nine times in ten, but another choice of orbitals often changes a share by 10 to 60% of itself, and typically moves a centre by 0.1 eV, or by 0.3 for an early metal's d and 0.7 for a metal's p."}, "notes": ["Our DFT code projects the states on free atoms' orbitals, made orthogonal by Löwdin's method, and our own script averages over energy, so counts and shares are approximate.", "A shell's centre is the mean energy of the middle 80% of its filled states, over all its element's atoms, and its marks are the means around their 10% and 90% points. Its count includes its share of the bonds, so a formally empty shell has one too.", "In our tests against measurement (in arXiv:1505.05245 and arXiv:2007.11150), r²SCAN put the d states of Zn and Cd 1.6 to 3.2 eV too high.", "Energies are from the Fermi level, and states are counted down to −12 eV, or −17 for Zn 3d. A shell may have gaps between its marks, so its centre is a mean and needn't be a level. Weight in a distant band can pull a mark far out, and the centre too.", "Densities of states are of both spins, and are converged to about 5%, except beside narrow peaks and in dips. Those at the Fermi level are averaged over about 0.1 eV, so beside a steep edge they take in its tail."], "caution": "Some of these results are doubtful; see the notes after them.", "structure": {"cell": {"a": 4.205, "b": 5.232, "c": 7.395}, "sites": [["Rh", "2a", 0, 0, 0], ["Zn", "2d", 0.5, 0, 0.5], ["Zn", "8l", 0, 0.2507, 0.3351]], "relaxed_in": "r²SCAN", "starting_structure": "a calculated one from the Alexandria database"}, "values": {"filled_shells": {"Rh 4d": {"electrons_per_atom": 8.8, "centre_eV": -2.57, "lower_mark_eV": -4.9, "upper_mark_eV": -1.2}, "Zn 3d": {"electrons_per_atom": 10.0, "centre_eV": -7.88, "lower_mark_eV": -8.6, "upper_mark_eV": -7.2}}, "states_at_the_fermi_level_per_eV_per_atom": 0.2, "mean_states_per_eV_per_atom_in_ranges_from_the_fermi_level": {"−1.5 to 0 eV": 0.3, "−0.3 to 0 eV": 0.24, "0 to 0.3 eV": 0.21, "0 to 1.5 eV": 0.2}, "shares_at_the_fermi_level_percent": {"Rh 4d": 28, "Zn 3d": 2, "the rest": 70}, "states_at_the_fermi_level_per_eV_per_atom_of_its_element": {"Rh 4d": 0.33, "Zn 3d": 0.005}}, "ground_state": {"method": "r²SCAN", "program": "our DFT code", "energy_above_hull_meV_per_atom": 30, "magnetic_order": "none"}, "notes_on_the_results": {"notes": ["Within 1.5 eV of the Fermi level the density of states, per eV and atom and averaged over about 0.1 eV, is highest (0.53) at the lower end of that range. Within 1.5 eV of the Fermi level it is lowest (0.18) at +1.20 eV.", "The rest of the states lies in shells that aren't named, such as most elements' outer s, or in no orbital, as between the atoms. At the Fermi level it is so large that the named shells are a poor description. Most metals' empty p shells aren't projected on, so their neighbours' counts and shares take in part of that weight."]}, "run_times": {"this_property": ["Our DFT code, r²SCAN single point with density of states (6 atoms, 11×11×11 k-mesh, 20×20×20 k-mesh for the density of states): 22 s on 16 vCPUs (AMD EPYC)."]}}